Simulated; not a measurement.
{"material": "amorphous Si₆₆Al₂₂Ca₁₂ oxide", "nominal_atomic_percent": {"Al": 7.94, "Ca": 4.33, "O": 63.9, "Si": 23.83}, "how_its_cells_were_made": "The learned potential PET-MAD-S 1.6 cooled 6 melts of about 101 atoms (starting temperature 4000 to 4400 K) at 87 to 97 K/ps, with its pressure corrected to DFT's, to 45% of their starting temperature, and then to 300 K in a few ps. VASP, in r²SCAN+rVV10 without spin, then relaxed each glass's atoms and volume at 0 K. Springs kept the hot anions from pairing. So fast a quench leaves more disorder than a real glass has, and the composition may really crystallise or unmix.", "cell": "Number 2 of 6. One cell's values scatter about the glass's.", "atoms_in_the_cell": {"Al": 8, "Ca": 5, "O": 65, "Si": 24}, "structure": {"method": "A learned potential's quench, last relaxed in r²SCAN+rVV10 by our DFT code.", "cubic_cell_side_angstrom": 11.279, "positions_angstrom": {"Al": [[8.52, 5.98, 6.96], [7.06, 7.02, 0.9], [0.47, 7.41, 6.54], [9.69, 10.02, 3.31], [8.91, 10.96, 8.5], [0.03, 3.04, 10.34], [4.63, 0.3, 1.27], [8.12, 3.64, 3.7]], "Ca": [[8.88, 0.94, 5.55], [6.14, 5.96, 9.1], [3.17, 0.37, 6.76], [10.47, 4.11, 1.62], [8.36, 9.82, 0.08]], "O": [[6.12, 8.91, 6.6], [3.43, 5.03, 6.21], [5.37, 7.12, 4.9], [8.06, 10.62, 3.23], [1.52, 6.38, 7.42], [1.33, 10.85, 2.15], [7.2, 2.72, 11.2], [9.83, 8.92, 4.62], [1.13, 1.95, 3.62], [1.85, 6.72, 10.51], [2.99, 3.38, 10.39], [4.34, 5.48, 3.23], [1.36, 8.7, 5.91], [8.18, 1.9, 3.4], [9.52, 6.89, 3.0], [2.15, 8.68, 3.37], [3.63, 5.42, 8.79], [8.37, 6.79, 5.42], [11.25, 4.79, 10.63], [8.01, 4.15, 1.96], [6.25, 9.42, 9.11], [9.86, 4.86, 6.66], [8.36, 6.83, 8.51], [9.79, 4.29, 3.96], [3.48, 1.56, 1.01], [6.94, 5.11, 7.03], [10.97, 6.53, 5.07], [2.35, 8.66, 0.82], [7.67, 10.85, 7.3], [3.53, 2.95, 7.89], [8.7, 7.55, 0.62], [6.04, 0.83, 2.16], [6.56, 6.76, 2.53], [4.06, 7.37, 7.16], [7.9, 3.09, 5.52], [8.45, 0.61, 9.91], [8.45, 0.68, 1.08], [7.01, 5.53, 11.23], [5.3, 3.2, 5.97], [0.82, 4.21, 5.09], [10.32, 7.89, 7.32], [9.21, 9.37, 9.25], [2.77, 4.09, 1.61], [10.64, 0.1, 3.84], [4.11, 8.22, 10.22], [10.06, 0.53, 7.54], [3.83, 9.32, 5.38], [5.05, 11.2, 7.54], [11.17, 6.68, 1.05], [5.53, 3.91, 9.47], [10.16, 9.21, 1.81], [6.38, 8.45, 0.17], [0.13, 2.49, 8.75], [6.64, 4.81, 4.34], [3.94, 6.36, 0.78], [9.77, 2.65, 11.14], [5.36, 4.09, 1.29], [1.92, 10.96, 4.69], [10.65, 7.3, 9.85], [2.82, 2.51, 5.49], [5.07, 10.71, 11.08], [3.9, 10.32, 2.24], [1.43, 0.29, 7.95], [0.29, 1.9, 6.13], [0.99, 2.59, 0.49]], "Si": [[7.58, 0.71, 2.5], [2.29, 9.34, 4.84], [6.67, 4.04, 5.87], [9.61, 7.87, 8.75], [2.48, 9.65, 2.09], [5.75, 6.11, 3.72], [6.22, 10.18, 7.63], [8.46, 1.72, 11.08], [2.59, 2.8, 0.58], [9.95, 7.62, 1.62], [0.24, 1.27, 7.7], [0.3, 6.35, 10.74], [3.78, 3.48, 6.39], [3.08, 6.1, 7.41], [4.84, 8.18, 5.98], [9.56, 7.37, 4.55], [3.07, 7.49, 11.24], [10.61, 4.86, 5.25], [5.36, 9.27, 10.48], [0.93, 0.32, 3.52], [6.89, 4.1, 0.74], [1.24, 2.66, 5.08], [4.08, 5.01, 1.7], [3.99, 3.83, 9.22]]}}, "density": {"method": "The volume that VASP's r²SCAN+rVV10 gave after the learned potential's quench.", "known_error": "It was 4% from the measured density (root mean square) in 45 oxide glasses and dense films.", "g_per_cm3": 2.47}, "thermal_conductivity": {"method": "Calculated by the harmonic theory of Allen and Feldman, in r²SCAN+rVV10 without spin, by our plane-wave PAW DFT code. That relaxed the cell's atoms again at its volume, to 0.003 eV/Å, and found its force constants by perturbation theory, at 500 eV and Γ. They were interpolated to 4×4×4 wavevectors, with the long-ranged forces of the Born charges. A mode's diffusivity sums its couplings to the others by the heat flux, and we gave that sum's delta function a Gaussian's standard deviation of 1.4 meV, which is four spacings of the lower half of the modes. The modes have Bose–Einstein statistics, and the structure is frozen at every temperature. Anharmonicity, the long free paths of sound waves, any electrons' heat and a film's interfaces are left out.", "known_error": "It usually reads low, and it failed its check on films. For about 55 bulk oxide glasses at room temperature, it gave a median 0.8 of the measured value, and 0.65 to 1.1 for eight in ten. About a quarter of those were measured as diffusivities, which we multiplied by our own heat capacities. For 19 oxide and nitride films the median was 0.8 too, but that range was 0.5 to 1.6, and it predicted the changes between one laboratory's films no better than assuming none. In–Zn and In–Ga–Zn oxides read 0.45 to 0.75, and no oxide of Hf or Zr could be checked. Other temperatures are nearly unchecked, and the cold values can be much lower still, as Si₃N₄'s was at 100 K.", "at_300_k_w_per_m_k": 0.904, "along_x_y_and_z_at_300_k_w_per_m_k": [0.896, 0.94, 0.877], "by_temperature_w_per_m_k": {"100 K": 0.457, "150 K": 0.63, "200 K": 0.751, "250 K": 0.838, "300 K": 0.904, "400 K": 0.995, "500 K": 1.05, "600 K": 1.09}}, "dielectric_response": {"method": "Perturbation theory in r²SCAN+rVV10 by our DFT code, on a shifted 2×2×2 mesh, with the ions' part from the harmonic modes at Γ. One soft mode can dominate that part in a cell.", "known_error": "These weren't themselves checked against measurements. In 356 oxide cells both constants were a median 2% above those of a method in VASP, whose static constant erred by about 25% against measured oxides. That one was 1.6 to 1.8 times too high for five of nine films with much La or Zr, and only 0.4 to 0.6 of the four highest measured constants, those of Nb₂O₅, SrTa₂O₆, LaLuO₃ and a bismuth borate.", "electronic_dielectric_constant": 2.34, "static_dielectric_constant": 7.67, "mean_born_charges_e": {"Al": 2.68, "Ca": 2.36, "O": -1.67, "Si": 3.13}}, "run_times": ["r²SCAN+rVV10 relaxation, perturbation theory with a field and Allen–Feldman sums in our DFT code (102 atoms): 412 s on 16 vCPUs (AMD EPYC)."]}